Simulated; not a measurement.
{"formula": "Ca5ZnO6", "space_group": "C2/m", "property": "lattice thermal conductivity", "of": {"temperature_K": 300}, "method": {"name": "the phonons' Boltzmann equation with three-phonon, four-phonon and isotope scattering, and wave-like tunnelling between branches, on forces from r²SCAN", "program": "The DFT code, phono3py 4.13 and FourPhonon 1.3, with our own scripts for the force constants", "known_error": "In our tests near 300 K, some in PBEsol, crystals that were too anharmonic for this method or had imaginary modes came out at 0.3 to 4 times the measured value."}, "notes": ["The crystal is taken as perfectly ordered, and any mixing of its elements on one kind of site, as in a solid solution, would usually lower the conductivity, and greatly if their masses differ widely.", "An element's sites are numbered in the order in which the structure lists them.", "Wavevectors q are in the reciprocal axes of the conventional cell. After ≡ comes the shortest equivalent one.", "The remaining notes are on the crystal's structure and ground state.", "The gap in r²SCAN is typically 20 to 30% too narrow, by our tests."], "caution": "Some of these results are doubtful; see the notes after them.", "structure": {"cell": {"a": 5.769, "b": 10.009, "c": 5.758, "beta": 109.37}, "sites": [["Ca", "2a", 0, 0, 0], ["Ca", "4g", 0, 0.3361, 0], ["Ca", "4h", 0, 0.1672, 0.5], ["Zn", "2d", 0, 0.5, 0.5], ["O", "4i", 0.2589, 0, 0.7417], ["O", "8j", 0.2444, 0.3381, 0.7465]], "relaxed_in": "r²SCAN", "starting_structure": "a calculated one from the Alexandria database"}, "values": {"conductivity_W_per_m_K": null}, "ground_state": {"method": "r²SCAN", "program": "dft", "energy_above_hull_meV_per_atom": 58, "magnetic_order": "none"}, "notes_on_the_results": {"notes": ["The conductivity isn't settled, since at 300 K the calculated widths of its phonons are on average 22.0% of their frequencies, counting none as over 100%, and we trust this perturbation theory only up to 8%. Without four-phonon scattering, whose calculated rates are unsure once they are so high, the mean width would be 11.3%. The fitted force constants give no imaginary phonon.", "The solution itself came to 1.30 W/(m K), as a mean over directions. That and the figures below may be far off, and count as no values. In our tests, crystals that were too anharmonic mostly came out at 0.4 to 0.9 times their measured conductivities, but CuI at 4 times. The force constants were fitted to the forces in 118 randomly displaced supercells, with Born charges found by perturbation theory with r²SCAN.", "By direction, the solution came to 1.30 W/(m K) along a, 1.28 along b and 1.30 along c, and its principal values are 1.27, 1.28 and 1.35. The lowest lies 33° from a.", "The heat capacity is 2.67 MJ/(m³ K). In displacements as large as classical thermal motion's, the cubic forces are 15% of the harmonic ones. The strongest bonds set that figure, which says little of a loosely held atom. Over all the modes, most of which carry little heat, the phonons' widths are on average 22.0% of their frequencies, and would be 11.3% without four-phonon scattering. Four-phonon collisions make 36% of the scattering of those that carry the heat.", "Half of the heat is carried by phonons below 279 cm⁻¹, and nine tenths below 486, in a spectrum that reaches 572. Half is carried by free paths of over 0.71 nm, in modes that hold 10% of the heat capacity. Half is carried by phonons that are faster than 2.3 km/s, and half by those that live longer than 0.34 ps. These medians follow whichever modes still carry the heat, so more scattering can raise them.", "By frequency, in steps of 100 cm⁻¹ from zero, the shares of the heat are 13, 15, 28, 21, 16 and 7%. By branch, counted from the lowest at each wavevector, the first 6 carry 2, 10, 1, 3, 4 and 4%, and the other 30 together 78%.", "These are the 8 modes with the largest shares of the heat on this mesh of 810 wavevectors, each with its number of equivalent wavevectors, its frequency, speed and lifetime, and their joint share: branch 2 at q = (0, 1/5, 0), ×2, 30 cm⁻¹, 4.4 km/s, 10.0 ps, 4.3%; branch 2 at q = (1/9, 0, −1/9), ×2, 35 cm⁻¹, 4.2 km/s, 3.3 ps, 1.2%; branch 2 at q = (1/9, 1/5, 0), ×4, 41 cm⁻¹, 3.6 km/s, 1.2 ps, 0.6%; branch 2 at q = (1/9, 0, 1/9), ×2, 49 cm⁻¹, 4.1 km/s, 2.0 ps, 0.5%; branch 2 at q = (0, 1/5, 1/9), ×4, 40 cm⁻¹, 3.5 km/s, 1.1 ps, 0.5%; branch 2 at q = (1/9, 0, 0), ×2, 28 cm⁻¹, 4.0 km/s, 1.4 ps, 0.5%; branch 2 at q = (1/9, 1/5, 1/9), ×4, 56 cm⁻¹, 3.7 km/s, 0.99 ps, 0.4%; branch 2 at q = (0, 0, 1/9), ×2, 28 cm⁻¹, 4.0 km/s, 1.2 ps, 0.4%. The modes nearest Γ also stand for the longer waves that the mesh misses, so their shares, and those of the lowest frequencies, depend on the mesh. The four-phonon rates are sampled at random, so the lifetime and share of a mode that is scattered mostly that way can be far off.", "It would be 47% higher without four-phonon scattering, the same with one isotope of each element, and the same by relaxation times. Tunnelling between modes gives 58% of it, or 0.75 W/(m K), which is left out of the shares of the heat above. In grains of 100 nm, whose walls scatter every phonon, it is 1.29 W/(m K), or 99% as much. Of the heat in those grains, tunnelling aside, half is carried below 284 cm⁻¹ and nine tenths below 487, and the lowest three branches carry 10%. With the bulk crystal's tunnelling, the conductivity within such a grain is 1.29 W/(m K) along a, 1.25 along b and 1.29 along c. Tunnelling isn't calculated again for the mean values without four-phonon scattering, with one isotope of each element and in grains, but is held at 0.75 W/(m K).", "By the fitted force constants, the lowest optical mode at Γ is 47 cm⁻¹, with 69% of its kinetic energy on Zn and 22% on O (20% on O2); and the lowest mode of the waves that double the cell, at the zone-boundary point q = (1, 0, 0) ≡ (0, 1, 0), is 30 cm⁻¹, with 84% of its kinetic energy on Zn. Under 40 cm⁻¹ the fit can be off by tens of cm⁻¹, and can hide a weak instability.", "At 300 K its phonons are strongly damped. Heat then also shifts their frequencies, which is left out, and can change the value by a third or more. This cell is nearly made up of copies of a smaller one, whose branches it folds together, so tunnelling's share isn't settled. In our test, on structures that a learned potential relaxed and with its forces, practically pure MgO, Si and AlN in cells of 16 to 64 atoms got 11 to 25% less conductivity than in their own cells, and up to 22% of it counted as tunnelling, against under 1%.", "A separate calculation of its harmonic spectrum, by frozen waves, found no imaginary mode at its own wavevectors."]}, "run_times": {"this_property": ["Drawing of randomly displaced supercells: 2 s on 4 vCPUs (AMD EPYC).", "r²SCAN single point, 68 runs: from 8 s (60 atoms, 6 k-points) to 24 s (60 atoms, 2×2×2 k-mesh) on 16 vCPUs (AMD EPYC), summing to 15 min.", "r²SCAN single point, 54 runs: from 12 s (36 atoms, 6 k-points) to 40 s (48 atoms, 2×2×2 k-mesh) on 4 vCPUs (AMD EPYC), summing to 20 min.", "r²SCAN DFPT permittivity and Born charges with their ground state (12 atoms, 4×4×4 k-mesh, further k-points of its own for the field's response): 17 s on 16 vCPUs (AMD EPYC).", "phono3py and FourPhonon, phonon Boltzmann transport with three-phonon scattering and randomly sampled four-phonon processes, after a fit of force constants to given forces (12 atoms, 810 three-phonon q-points): 5.9 min on 16 vCPUs (Intel Xeon).", "Together these used 6.9 vCPU-hours."]}}